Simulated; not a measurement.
{"formula": "C2H8N10", "space_group": "P2_1/c", "property": "relaxed structure and formation energy", "method": {"name": "r²SCAN+rVV10", "program": "dft", "known_error": "On molecular and organic crystals with hydrogen in our tests, none with a Hubbard U, it put 14 formation energies 0.1 eV per atom below their measured enthalpies, and made volumes 5% too small, on average. Its competing phases and elements may have used any of our builds. Put on one zero, their energies agreed within 0.13 meV per atom in nine of ten, but about one magnetic run in fifty ended in another state."}, "notes": ["The hull is built from a list of measured and predicted phases of these elements, in the same method. Most of those were relaxed by a learned potential and then loosely by DFT, which in a few left the potential's cell as it was.", "The formation energy leaves out zero-point energy, which matters with so much hydrogen, and in our tests those of compounds rich in N–H bonds lay 0.06 to 0.19 eV per atom below their measured enthalpies.", "The cohesive energy is relative to free atoms, and not to free molecules.", "An organic compound can lie far above the hull and still keep, since its bonds change only over high barriers.", "The groups are judged by their atoms' distances, and leave out bonds to metals.", "A label such as C1 counts that element's sites, in the structure's order.", "The formation energy is relative to graphite, H₂ molecules and N₂ molecules.", "Our list of phases has no other structure of this formula, so none was compared.", "In a crystal of molecules, the gap in r²SCAN+rVV10 was typically 35 to 45% narrower than by G₀W₀ in our tests."], "values": {"formation_energy_eV_per_atom": -0.101, "energy_above_hull_meV_per_atom": 122, "cohesive_energy_eV_per_atom": 4.2, "band_gap_eV": 4.44, "gap_is_direct": false, "least_direct_gap_eV": 4.75, "density_g_per_cm3": 1.6, "volume_Å3_per_atom": 8.92, "magnetic_order": "none", "covalent_groups_of_non_metals_per_formula_unit": {"C2H8N5": 1, "N5": 1}, "dimensions_of_bonding": 0, "is_polar": false, "nearest_neighbours_Å": {"H–N": 1.01, "N–N": 1.32, "C–N": 1.33}, "neighbours": {"C1 and C2": "3 N at 1.33 to 1.34 Å", "H1, H2, H4 and H5": "1 N at 1.01 to 1.02 Å, facing 1 N at 2.02 to 2.11 Å (N–H···N 153 to 163°)", "H3 and H8": "1 N at 1.02 to 1.03 Å, facing 1 N at 1.87 to 1.96 Å (N–H···N 168 to 173°)", "H6 and H7": "1 N at 1.01 Å, facing 1 N at 2.30 to 2.42 Å (N–H···N 144 to 157°)", "N1, N3, N4 and N7": "2 H at 1.01 to 1.03 Å (117 to 119° apart) and 1 C at 1.33 to 1.34 Å", "N2": "2 C at 1.33 and 1.34 Å (126° apart)", "N5, N6, N8, N9 and N10": "2 N at 1.32 Å (108° apart)"}, "lowest_mixture_of_other_formulas": [{"formula": "C3H6N6", "space_group": "P2_1/c", "share_of_atoms": 0.5, "formation_energy_eV_per_atom": -0.23}, {"formula": "NH3", "space_group": "P2_13", "share_of_atoms": 0.267, "formation_energy_eV_per_atom": -0.365, "structure_is_from": "the Materials Project"}, {"formula": "N2", "space_group": "P4_2/mnm", "share_of_atoms": 0.233, "formation_energy_eV_per_atom": -0.047, "structure_is_from": "the Materials Project"}], "energy_above_that_mixture_meV_per_atom": 122}, "measured": ["Measured at 150 K: a = 3.617 Å, b = 20.792 Å, c = 10.069 Å and β = 97.77° (Xu et al., Journal of Materials Chemistry A, 2019; COD 7237643). The relaxed volume is 4.8% smaller. In the measured cell, the relaxed fractional coordinates put every atom but H within 0.29 Å of its measured place, and every H within 0.41 Å. A measured place of H is often rough, above all where it was found with X-rays, which hardly see H and put it too near the atom that it is bonded to.", "Measured: volume 9.38 Å³/atom (150 K, diffraction)."], "structure": {"cell": {"a": 3.486, "b": 20.474, "c": 10.051, "beta": 95.55}, "sites": [["C", "4e", 0.1761, 0.0225, 0.306], ["C", "4e", 0.316, 0.1275, 0.3988], ["H", "4e", 0.0541, 0.149, 0.2115], ["H", "4e", -0.0657, 0.567, 0.7596], ["H", "4e", 0.0706, 0.0422, 0.5746], ["H", "4e", 0.2901, 0.2136, 0.2969], ["H", "4e", 0.2775, -0.006, 0.1193], ["H", "4e", 0.4227, 0.0726, 0.1604], ["H", "4e", 0.5595, 0.1262, 0.5894], ["H", "4e", 0.5381, 0.2039, 0.5167], ["N", "4e", 0.0315, 0.5359, 0.8336], ["N", "4e", 0.2303, 0.064, 0.4079], ["N", "4e", 0.2354, 0.1647, 0.2904], ["N", "4e", 0.2636, 0.0333, 0.1805], ["N", "4e", 0.2694, 0.6447, 0.4692], ["N", "4e", 0.3607, 0.6024, 0.5661], ["N", "4e", 0.4825, 0.1552, 0.5099], ["N", "4e", 0.4546, 0.1967, 0.8644], ["N", "4e", 0.3842, 0.7028, 0.5123], ["N", "4e", 0.5321, 0.6346, 0.6689]], "relaxed_in": "r²SCAN+rVV10", "before_relaxation": {"source": "a measured one from the Crystallography Open Database", "space_group": "P2_1/c", "cell": {"a": 3.617, "b": 20.792, "c": 10.069, "beta": 97.77}, "sites": [["C", "4e", 0.1675, 0.0262, 0.3074], ["C", "4e", 0.2671, 0.131, 0.3978], ["H", "4e", 0.019, 0.1505, 0.218], ["H", "4e", 0.0239, 0.562, 0.77], ["H", "4e", 0.0303, 0.0405, 0.5892], ["H", "4e", 0.241, 0.2102, 0.29], ["H", "4e", 0.2493, 0.0051, 0.127], ["H", "4e", 0.3546, 0.0742, 0.1666], ["H", "4e", 0.4697, 0.1379, 0.5833], ["H", "4e", 0.472, 0.2012, 0.5073], ["N", "4e", 0.0392, 0.5321, 0.8322], ["N", "4e", 0.1883, 0.0681, 0.4085], ["N", "4e", 0.1949, 0.1656, 0.2858], ["N", "4e", 0.2686, 0.0363, 0.1867], ["N", "4e", 0.3356, 0.6405, 0.4745], ["N", "4e", 0.3565, 0.6034, 0.5815], ["N", "4e", 0.4199, 0.1599, 0.5084], ["N", "4e", 0.4449, 0.1966, 0.8557], ["N", "4e", 0.4586, 0.6979, 0.5135], ["N", "4e", 0.4923, 0.638, 0.6863]]}}, "notes_on_the_results": {"notes": ["DFT reaches this structure both by itself and after a learned potential has taken the relaxation's first steps. No distortion of lower symmetry was looked for, except any that an order of spins or orbitals brings, so the crystal may be unstable against one.", "Through its 3 N, each C shares a corner with 1 C (C–N–C 126°).", "The strongest bonds, judged by their lengths, form separate C₂H₈N₅ and N₅ groups, and the shortest contact between those is H–N at 1.87 Å. That joins two of one kind of part, and not parts of different kinds. Between atoms other than H it is N–N at 2.89 Å.", "No moments survive from a start with parallel spins.", "The band gap is indirect, from Γ to the zone-boundary point k = (0.5, 0, 0). The least direct gap lies at the zone-boundary point k = (0, 0, 0.5). Here k is in the reciprocal axes of the conventional cell."]}, "run_times": {"relaxation_and_ground_state": ["The learned potential PET-MAD, first guess at the structure, which DFT may not use (80 atoms): 44 s on 4 vCPUs (AMD EPYC).", "r²SCAN+rVV10 single point, 2 runs (80 atoms, spin-polarised): 20 s (14 k-points) and 29 s (12 k-points) on 16 vCPUs.", "r²SCAN+rVV10 relaxation, 4 runs (80 atoms): from 29 s (16 k-points, 2 steps) to 1.8 min (12 k-points, 13 steps) on 16 vCPUs (Intel Xeon), summing to 3.8 min.", "r²SCAN+rVV10 single point with band energies, 2 runs (80 atoms, 16 k-points): 45 s (bands at 26 k-points) and 62 s (bands at 59 k-points) on 16 vCPUs (Intel Xeon).", "Together these used 1.8 vCPU-hours."]}}